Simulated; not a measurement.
{"formula": "CsAcTiS4", "space_group": "P2_1/m", "property": "electric field gradients and quadrupole couplings", "method": {"name": "r²SCAN+rVV10", "program": "dft", "known_error": "In our tests on 74 crystals, 83 quadrupole couplings of various elements lay typically 10% from the measured ones, and within 25% four times in five, though small ones can be far off."}, "notes": ["The gradients are for atoms at rest. Vzz is the tensor's principal value of largest size. A coupling is the size of eQVzz/h, for the isotope's tabulated quadrupole moment Q (Stone, IAEA, INDC(NDS)-0833, 2021). A site's number counts its element's sites in the structure's order.", "We haven't compared a gradient at Ac with measurement, so the known error doesn't cover it.", "The values leave out spin–orbit coupling.", "The remaining notes are on the crystal's structure and ground state.", "The gap in r²SCAN+rVV10 is typically 20 to 30% too narrow, by our tests."], "caution": "Some of these results are doubtful; see the notes after them.", "values": {"sites": {"Cs": {"Vzz_1e21_V_per_m2": 4.56, "asymmetry": 0.11, "isotope": "133Cs", "quadrupole_coupling_size_MHz": 0.378, "highest_NQR_line_MHz": 0.081}, "Ac": {"Vzz_1e21_V_per_m2": 19.3, "asymmetry": 0.49}, "Ti": {"Vzz_1e21_V_per_m2": -3.09, "asymmetry": 0.12, "Vzz_axis": "at 21° to its shortest bond (to S)", "isotope": "49Ti", "quadrupole_coupling_size_MHz": 18.4, "highest_NQR_line_MHz": 3.95}, "S1": {"Vzz_1e21_V_per_m2": 2.15, "asymmetry": 0.9, "isotope": "33S", "quadrupole_coupling_size_MHz": 3.6, "highest_NQR_line_MHz": 2.03}, "S2": {"Vzz_1e21_V_per_m2": 1.47, "asymmetry": 0.59, "isotope": "33S", "quadrupole_coupling_size_MHz": 2.47, "highest_NQR_line_MHz": 1.3}, "S3": {"Vzz_1e21_V_per_m2": -1.74, "asymmetry": 0.36, "isotope": "33S", "quadrupole_coupling_size_MHz": 2.93, "highest_NQR_line_MHz": 1.49}}}, "structure": {"cell": {"a": 6.959, "b": 6.813, "c": 9.489, "beta": 108.48}, "sites": [["Cs", "2e", 0.2168, 0.25, 0.4347], ["Ac", "2e", 0.2669, 0.25, 0.9512], ["Ti", "2e", 0.7055, 0.25, 0.8186], ["S", "2e", 0.8977, 0.25, 0.0588], ["S", "2e", 0.9064, 0.25, 0.6748], ["S", "4f", 0.5095, 0.0055, 0.2146]], "relaxed_in": "r²SCAN+rVV10", "starting_structure": "a calculated one from the Alexandria database"}, "ground_state": {"method": "r²SCAN+rVV10", "program": "dft", "energy_above_hull_meV_per_atom": 0, "magnetic_order": "none"}, "notes_on_the_results": {"notes": ["Where the asymmetry is near 1, Vzz's sign and axis say little."]}, "run_times": {"this_property": ["r²SCAN+rVV10 single point with electric field gradients (14 atoms, 96 k-points): 12 s on 16 vCPUs (AMD EPYC)."]}}